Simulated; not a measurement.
{"formula": "PrNdCu2O2S2", "space_group": "P4mm", "property": "orbital make-up of the electronic states", "method": {"name": "r²SCAN, with Löwdin's projections of the states", "program": "our DFT code", "known_error": "In our tests on 61 crystals, our DFT code and VASP agreed within 0.05 eV on a centre and 1 point on a share nine times in ten, but another choice of orbitals often changes a share by 10 to 60% of itself, and typically moves a centre by 0.1 eV, or by 0.3 for an early metal's d and 0.7 for a metal's p."}, "notes": ["Our DFT code projects the states on free atoms' orbitals, made orthogonal by Löwdin's method, and our own script averages over energy, so counts and shares are approximate.", "A shell's centre is the mean energy of the middle 80% of its filled states, over all its element's atoms, and its marks are the means around their 10% and 90% points. Its count includes its share of the bonds, so a formally empty shell has one too.", "What a shell has below the lowest energy that is counted, as in the 2s bands of N, O and F, is left out, so its count can be short.", "Energies are from the valence-band top, and states are counted down to −12 eV. A shell may have gaps between its marks, so its centre is a mean and needn't be a level. Weight in a distant band can pull a mark far out, and the centre too.", "The shares of the highest filled and the lowest empty state are means over any states that are degenerate with them. Those within 0.3 eV can differ, since a flatter band nearby can outweigh that state.", "The d shells of Pr and Nd are wide enough to take in part of the neighbours' states, so their weight in the filled states can be too high.", "The remaining notes are on the crystal's structure and ground state.", "Pr and Nd are calculated as trivalent, with their 4f electrons held in the core, so those moments and levels are left out. Their PAW files are pslibrary's, regenerated with an added f projector that was set by agreement with VASP.", "Pr's filled 4f level can really lie above the anions' bands, and narrow the gap greatly.", "r²SCAN puts Cu's and Ag's filled d levels too high, so such a compound's gap is typically 0.6 to 1.1 eV too narrow, and can close."], "caution": "Some of these results are doubtful; see the notes after them.", "structure": {"cell": {"a": 3.943, "c": 8.472}, "sites": [["Pr", "1a", 0, 0, 0], ["Nd", "1b", 0.5, 0.5, 0.2931], ["Cu", "2c", 0.5, 0, 0.6457], ["O", "2c", 0.5, 0, 0.1491], ["S", "1a", 0, 0, 0.4846], ["S", "1b", 0.5, 0.5, 0.8092]], "relaxed_in": "r²SCAN", "starting_structure": "a calculated one from the Open Quantum Materials Database"}, "values": {"filled_shells": {"Pr 5d": {"electrons_per_atom": 1.4, "centre_eV": -3.93, "lower_mark_eV": -5.2, "upper_mark_eV": -1.8}, "Nd 5d": {"electrons_per_atom": 1.4, "centre_eV": -3.94, "lower_mark_eV": -5.2, "upper_mark_eV": -1.9}, "Cu 3d": {"electrons_per_atom": 9.8, "centre_eV": -2.05, "lower_mark_eV": -3.9, "upper_mark_eV": -0.8}, "O 2p": {"electrons_per_atom": 4.8, "centre_eV": -3.41, "lower_mark_eV": -4.6, "upper_mark_eV": -2.3}, "S 3p": {"electrons_per_atom": 4.9, "centre_eV": -3.83, "lower_mark_eV": -5.7, "upper_mark_eV": -0.6}}, "shares_within_0.3_eV_of_the_valence_band_top_percent": {"Cu 3d": 48, "S 3p": 45, "O 2p": 2, "Pr 5d": 1, "Nd 5d": 1, "the rest": 2}, "shares_within_0.3_eV_of_the_conduction_band_bottom_percent": {"S 3p": 17, "Nd 5d": 8, "Pr 5d": 3, "O 2p": 1, "Cu 3d": 1, "the rest": 70}, "shares_of_the_highest_filled_state_percent": {"S 3p": 49, "Cu 3d": 45, "O 2p": 3, "the rest": 1}, "shares_of_the_lowest_empty_state_percent": {"S 3p": 14, "Nd 5d": 5, "Pr 5d": 2, "Cu 3d": 1, "the rest": 78}}, "ground_state": {"method": "r²SCAN", "program": "our DFT code", "energy_above_hull_meV_per_atom": 8, "magnetic_order_without_4f_moments": "none"}, "notes_on_the_results": {"notes": ["The rest of the states lies in shells that aren't named, such as most elements' outer s, or in no orbital, as between the atoms. At the conduction-band bottom it is so large that the named shells are a poor description. Most metals' empty p shells aren't projected on, so their neighbours' counts and shares take in part of that weight."]}, "run_times": {"this_property": ["Our DFT code, r²SCAN single point with density of states (8 atoms, 147 k-points, 1,372-point k-mesh for the density of states): 16 s on 16 vCPUs (Intel Xeon)."]}}